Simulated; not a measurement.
{"step": "Rh(acac)(CO)2* → Rh(CH3C(O)CHC(CH2)O)(CO)2* + H*", "covered_by": "Zn*, 25 in the cell, or 15.9 a nm²", "abbreviations": {"acac": "acetylacetonate, C5H7O2"}, "face": "Rh(111)", "about": "Part of a network of reactions for the thermal atomic layer deposition of Rh on itself. The slab was cut from the crystal at rev-vdW-DF2's lattice (a = 3.811 Å), and is 6.6 Å thick, with its lowest 50% of atoms held. In rev-vdW-DF2's tests of this slab with Cl, CO and an adatom, a finer k-mesh than the energies' moved an energy of adsorption by up to 0.01 eV (0.6%), a wider cell (where the site was the same) by 0.04 eV (2.1%), and more held layers by 0.06 eV (3.0%), where the percentages are of those energies' mean size. The clean slab has no moment in rev-vdW-DF2, but r²SCAN+rVV10 has a magnetic state that is 3 meV an atom lower, which isn't used.", "method": "Plane-wave PAW DFT in our DFT code. rev-vdW-DF2 made the structures and vibrations, from starts that learned potentials proposed, and r²SCAN+rVV10, optB88-vdW and RPBE are single points on those structures. optB88-vdW is close kin to rev-vdW-DF2, so their agreement shows little. RPBE has no dispersion, so it binds large fragments too weakly, to the slab and to each other. A star marks what is adsorbed. Energies are electronic, with no zero-point energy unless they say so. PET-MAD ran with D3 dispersion. The slab is Rh100, with its lowest 50 atoms held, in a cell of 1.57 nm² by 25 Å, with a dipole correction. Its k-mesh is 2×2 shifted for structures and 3×3 for energies, which are extrapolated from a Gaussian smearing of 0.2 eV. Each energy had a search for lower electronic states. rev-vdW-DF2's also tested for a magnet, and the other methods have spin only where it found one. In a bond or a structure the slab's atoms are marked (s) and the layer's (l), and z is from the slab's highest atom under the layer alone. Atoms count as bonded within 1.22 times the sum of their covalent radii plus 0.1 Å, and hollows of different stacking aren't told apart. Wavenumbers are with the slab held still, so by the reduced mass the stretch of a bond to one of its atoms is too low, by up to about half where that atom is much the lighter. The layer is held still too, so the stretch of a heavy atom's bond to one of its light atoms can be several times too low. The layer serves as the surface. Its atoms stay near their places in the lowest arrangement found in which all touch the slab, and none of the slab's moves by over about 1.8 Å. Each energy is taken against that layer alone. Whatever the equation names is added to the whole layer. Whether such a layer would form, or last at a process's temperature, isn't tested here. Each reactant and product is at its lowest found, in a cell of its own with the whole layer.", "the_layer_alone_in_rev-vdW-DF2": {"copies_by_their_bonds": {"Zn to 3 Rh": 25}, "contacts_of_bonding_length_between_copies": {"Zn–Zn": 75}}, "search": "The learned potential PET-MAD began 18 scans and 40 guesses with the bonds half made, and refined the lowest. DFT tried 1 of its lowest paths, and a lower one may exist. Moves between sites are taken to be faster than the step.", "known_errors": ["Against 15 barriers of small molecules on Ru, Rh, Ir and NiAl, derived from measurements (three are those of functionals that match molecular beams, one of them RPBE), the mean absolute error was 0.41 eV (46% of the mean size) in rev-vdW-DF2, 0.50 (55%) in r²SCAN+rVV10, 0.35 (39%) in optB88-vdW and 0.16 (18%) in RPBE. On average rev-vdW-DF2 put the 7 from the gas 0.56 eV (77%) too low, the 5 splittings on the surface 0.29 eV (31%) too low and the 3 recombinations 0.28 eV (22%) too high. In rev-vdW-DF2, 29 differences between them of over 0.2 eV (0.87 on average) were 58% off, and 86% had the right sign. So rev-vdW-DF2 missed our pass mark (0.2 eV and 25%, with differences under 50% off and 85% right in sign). RPBE met it. Trends between faces are barely tested. No measured case had a halogen, a precursor or a large ligand, or was on Mo or a silicide.", "In all 26 whole reactions that were checked against tabulated enthalpies (of metal halides, carbonyls and RuO₄), all four methods put the way from the gaseous precursor to the film too far uphill, by a mean 1.6 to 1.9 eV a molecule (47% to 57% of the mean size). Their spread doesn't show this error, and how it's shared among the steps is unknown.", "That check is of clean faces. Among spectators only two values were checked, water's binding among O on Ru and CO's barrier to burning among O on Rh (with 0.44 of a layer, against the measured 0.5), and the mean absolute error was 0.18 eV (20% of the mean size) in rev-vdW-DF2, 0.33 (37%) in r²SCAN+rVV10, 0.18 (21%) in optB88-vdW and 0.27 (30%) in RPBE. These are too few for a pass.", "A lower arrangement may exist. A fragment that is no step's reactant has seldom had such a start.", "Of 161 random states and tops on covered faces, a search twice as long from another seed found one lower by over 0.1 eV for 29 (18%), by 1.12 eV at most, and only a higher one for 25. It found one for 1 of the 2 that had none.", "In 14 random cases with no spin in the narrower cells, VASP's r²SCAN+rVV10 gave the saddles' heights over their two ends within 0.008 eV of this program's on average (1.0% of their mean size), and 0.04 eV at worst."], "outcome": "The top is a saddle that was converged on DFT's forces, with a negative curvature along its mode. DFT relaxations from its two sides gave the structures before and after it. Those could stop at 0.05 eV/Å, so either may be a shelf and no true minimum.", "top_above_the_reactants_eV": {"covered": {"rev-vdW-DF2": 1.38, "r²SCAN+rVV10": 1.24, "optB88-vdW": 1.4, "RPBE": 2.04, "range": "0.80 eV, 53% of their mean size (0.16 eV without RPBE)"}, "clean": {"rev-vdW-DF2": 0.35, "r²SCAN+rVV10": 0.33, "optB88-vdW": 0.43, "RPBE": 0.42}}, "top_above_the_free_molecule_eV": {"covered": {"rev-vdW-DF2": 0.52, "r²SCAN+rVV10": 0.1, "optB88-vdW": 0.32, "RPBE": 2.5, "range": "2.40 eV, 279% of their mean size (0.42 eV without RPBE)", "signs": "agree"}, "clean": {"rev-vdW-DF2": -2.92, "r²SCAN+rVV10": -3.62, "optB88-vdW": -2.84, "RPBE": -0.25}}, "rise_of_the_top_from_the_clean_face_eV": {"rev-vdW-DF2": 3.44, "r²SCAN+rVV10": 3.72, "optB88-vdW": 3.17, "RPBE": 2.75, "range": "0.97 eV, 30% of their mean size (0.55 eV without RPBE)", "signs": "agree"}, "rates": {"about": "By transition-state theory, at kT/h over the highest in free energy of the top and the two sides, with no tunnelling, diffusion or count of equivalent paths. Where two fragments meet, a constant is per site, and is to be multiplied by both coverages. The adsorbate's atoms vibrate harmonically on a rigid slab, with imaginary modes and those under 50 cm⁻¹ raised to that, which understates the entropy of what is loosely bound. They leave out the layer's own vibrations and the entropy of its arrangements. The products apart have no energy here, so no rise to them is counted.", "°C": [200, 300, 400], "forward": {"rev-vdW-DF2_zero_point_change_to_the_top_eV": -0.21, "rev-vdW-DF2_prefactor_over_the_top_at_300_°C_per_s": "2.9e+11", "log10_rate_constant_per_s": {"rev-vdW-DF2": [-1.1, 1.2, 2.7], "r²SCAN+rVV10": [0.4, 2.4, 3.8], "optB88-vdW": [-1.3, 1.0, 2.6], "RPBE": [-8.2, -4.7, -2.2], "range": [8.6, 7.1, 6.0], "range_without_RPBE": [1.7, 1.4, 1.2]}}, "from_the_gas": {"about": "Of an ideal gas that is trapped at every collision, and then either leaves or takes this step, on 15 sites a nm².", "collisions_per_site_and_s_at_10_Pa": [5000.0, 4600.0, 4200.0], "log10_chance_per_collision": {"rev-vdW-DF2": [-10.1, -9.2, -8.6], "r²SCAN+rVV10": [-5.6, -5.6, -5.5], "optB88-vdW": [-8.0, -7.5, -7.2], "RPBE": [-31.2, -26.7, -23.5], "range": [25.6, 21.1, 18.0], "range_without_RPBE": [4.5, 3.6, 3.1]}}}, "in_rev-vdW-DF2": {"apart": {"Rh(acac)(CO)2*": "Rh to 1 Zn"}, "along_the_path": {"before": {"eV_against_the_top_on_the_structures_mesh": -1.36, "parting_C2–H3_Å": 1.11, "bonded": "Rh to 1 Zn"}, "top": {"eV_against_the_top_on_the_structures_mesh": 0.0, "parting_C2–H3_Å": 2.03, "bonded": "Rh to 1 Zn; H to 1 Zn; O to 1 Zn (×2)"}, "after": {"eV_against_the_top_on_the_structures_mesh": -0.01, "parting_C2–H3_Å": 2.41, "bonded": "Rh to 1 Zn; H to 1 Zn; O to 1 Zn (×2)"}}, "at_the_top": {"bonds_to_the_slab_Å": {"Rh1–Zn(l)": [2.69], "H3–Zn(l)": [1.6], "O7–Zn(l)": [2.1], "O15–Zn(l)": [2.13]}, "own_bonds_Å": {"C2–C6": 1.36, "Rh1–O7": 2.09, "C6–O7": 1.37, "C6–C8": 1.44, "C8–C10": 1.37, "C10–C11": 1.49, "Rh1–O15": 2.09, "C10–O15": 1.36, "Rh1–C16": 1.85, "C16–O17": 1.15, "Rh1–C18": 1.86, "C18–O19": 1.15}, "bader_charge_e": -0.86, "bader_charges_e": {"Rh1": 0.66, "C2": -0.04, "C6": 0.53, "O7": -1.11, "C8": -0.05, "C10": 0.53, "C11": 0.02, "O15": -1.12, "C16": 0.99, "O17": -1.11, "C18": 0.99, "O19": -1.11}, "work_function_eV": {"the_layer_alone": 4.65, "with_it": 4.33}, "wavenumbers_cm-1": "120i 24 43 45 68 72 76 85 103 114 141 165 180 200 243 251 295 330 365 379 415 436 451 475 480 487 508 568 574 643 682 726 790 808 876 917 955 1002 1004 1136 1257 1271 1351 1353 1397 1403 1418 1543 1592 1986 2034 2904 2958 3035 3071 3090 3167", "structure_Å": "Rh1 0.00 0.00 4.73; C2 3.92 0.77 5.54; H3 4.82 0.55 3.74; H4 4.71 0.35 6.17; H5 3.92 1.84 5.35; C6 2.88 -0.01 5.13; O7 1.96 0.55 4.28; C8 2.80 -1.41 5.43; H9 3.59 -1.81 6.07; C10 1.80 -2.27 5.06; C11 1.76 -3.70 5.52; H12 1.63 -4.38 4.66; H13 0.89 -3.85 6.17; H14 2.68 -3.98 6.06; O15 0.73 -1.91 4.32; C16 -0.49 1.71 5.25; O17 -0.80 2.74 5.66; C18 -1.65 -0.63 5.30; O19 -2.65 -1.01 5.73; Zn(l) -0.58 0.42 2.14; Zn(l) 4.94 0.38 2.15; Zn(l) 2.22 0.41 2.19; Zn(l) 0.83 -2.02 2.19"}}, "notes": ["Rh(acac)(CO)2* is bound differently on the clean face (Rh to 3 Rh; C to 1 Rh (×4); O to 1 Rh), so the two faces' values are of unlike states.", "Rh(acac)(CO)2* is taken as it lands from the gas, with no full bond from its Rh to the slab. A form with one may be much lower, and may be the one in which it lands on another face.", "In RPBE the reactant lies above the free molecule at this structure, so barriers and rates from that state mean little there."], "run_times": ["a search for a fragment's layers with the learned potential PET-MAD (133 atoms): 1,267 s on 16 vCPUs (AMD EPYC).", "anneals by molecular dynamics, and relaxations with a learned potential, and not DFT (125 atoms): 46 s on one shared H100.", "relaxations with a learned potential, and not DFT (125 atoms): 1 s on one shared H100.", "rev-vdW-DF2 relaxation of a slab in our DFT code, 2 runs (125 atoms): 81 to 326 s each on 16 vCPUs (AMD EPYC, Intel Xeon).", "rev-vdW-DF2 single point on a slab in our DFT code, with a search for lower electronic states, 3 runs (125 atoms): 76 to 1,371 s each on 16 vCPUs (AMD EPYC, Intel Xeon).", "a search for a fragment's poses with the learned potential PET-MAD (144 atoms): 2,449 s on 16 vCPUs (AMD EPYC).", "a search for a step's saddles with the learned potential PET-MAD (144 atoms): 2,422 s on 16 vCPUs (Intel Xeon).", "rev-vdW-DF2 search for a saddle and its ends in our DFT code, with the learned potential PET-MAD choosing the steps (144 atoms): 2,009 s on 16 vCPUs (Intel Xeon).", "r²SCAN+rVV10 single point on a slab in our DFT code, with a search for lower electronic states, 2 runs (125 to 144 atoms): 407 to 702 s each on 16 vCPUs (AMD EPYC, Intel Xeon).", "optB88-vdW single point on a slab in our DFT code, with a search for lower electronic states, 2 runs (125 to 144 atoms): 135 to 153 s each on 16 vCPUs (AMD EPYC).", "RPBE single point on a slab in our DFT code, with a search for lower electronic states, 2 runs (125 to 144 atoms): 116 to 130 s each on 16 vCPUs (AMD EPYC, Intel Xeon).", "a run of our DFT code that needed more memory (144 atoms): 551 s on 16 vCPUs (AMD EPYC).", "rev-vdW-DF2 single point on a slab in our DFT code, with a search for lower electronic states (144 atoms): 529 s on 32 vCPUs (AMD EPYC).", "rev-vdW-DF2 force constants of an adsorbate by finite differences in our DFT code, 4 runs (144 atoms): 1,505 to 1,847 s each on 16 vCPUs (AMD EPYC, Intel Xeon)."]}